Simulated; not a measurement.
{"formula": "Y2SeBr2", "space_group": "R-3m", "property": "plasma frequency and Fermi velocity", "method": {"name": "r²SCAN+rVV10", "program": "Our DFT code and BoltzTraP2 26.3.1", "known_error": "In our tests on 28 metals, its plasma frequencies missed the measured ones by 13% in the median and were mostly too high, most of all in the magnets Fe and FeSn, at 1.7 and 2.6 times the measured."}, "notes": ["BoltzTraP2 interpolated the bands from 3614 irreducible k-points. The sums over the Fermi surface are at 300 K, without spin–orbit coupling. The plasma frequency is Drude's, unscreened. All electrons are taken to have one mean free path λ, which isn't calculated. Correlations that make electrons heavier are left out."], "caution": "The crystal's structure or ground state is in some doubt; see the notes after the results.", "structure": {"cell": {"a": 4.044, "c": 29.082}, "sites": [["Y", "6c", 0, 0, 0.3859], ["Se", "3a", 0, 0, 0], ["Br", "6c", 0, 0, 0.2196]], "relaxed_in": "r²SCAN+rVV10", "starting_structure": "a calculated one from the Alexandria database"}, "values": {"plasma_frequency_eV": 3.08, "rms_fermi_velocity_1e5_m_per_s": 5.07, "resistivity_times_mean_free_path_1e-16_ohm_m2": 30.1, "lowest_plasma_frequency_eV": 0.26, "highest_plasma_frequency_eV": 3.76, "resistivity_times_mean_free_path_along_best_axis_1e-16_ohm_m2": 20.1, "resistivity_times_mean_free_path_along_worst_axis_1e-16_ohm_m2": null}, "ground_state": {"method": "r²SCAN+rVV10", "program": "our DFT code", "energy_above_hull_meV_per_atom": 0, "magnetic_order": "none"}, "repeats": [{"of": "a sum over the Fermi surface", "report": ["Where the record gives no value, any figure that this repeat has for it isn't a value either.", "Fermi surface at 300 K, on the structure that our DFT code relaxed, by BoltzTraP2 on VASP's bands in r²SCAN+rVV10 without spin–orbit coupling.", "The plasma frequency is 3.76 eV in the ab plane and 0.26 along c, with a root mean square of 3.08. The root-mean-square velocity is 5.07 × 10⁵ m/s. On its own k-mesh and at 300 K, this sum has 0.39 states per eV and atom at the Fermi level.", "With one mean free path for all electrons, the resistivity times that path is 20.1 × 10⁻¹⁶ Ω m² in the ab plane and 4000 along c, with a harmonic mean of 30.0. In a table or target, no product counts as more than 999. A larger product is only rough, and the k-mesh's noise can make it far too low.", "Each run chooses its own uniform k-mesh, which here has 41,503 points, so part of any difference from another run may be the mesh's."], "run_times": {"this_calculation": ["BoltzTraP2, band interpolation and Boltzmann transport, 4 runs (5 atoms, 3 bands): from 4 s (72 irreducible k-points) to 17 s (1,456 irreducible k-points) on 4 vCPUs (AMD EPYC), summing to 31 s.", "BoltzTraP2, band interpolation and Boltzmann transport (5 atoms, 3 bands, 3,614 irreducible k-points): 42 s on 32 vCPUs (AMD EPYC)."]}}], "notes_on_the_results": {"notes": ["The plasma frequency is 3.76 eV in the ab plane and 0.26 along c, with a root mean square of 3.08. On their own k-mesh, these sums have 0.39 states per eV and atom at the Fermi level.", "The resistivity times λ is 20.1 × 10⁻¹⁶ Ω m² in the ab plane and 4000 along c, with a harmonic mean of 30.1. A product of over 999 isn't given as a value, since it is only rough, and the k-mesh's noise can make it far too low.", "The remaining notes are on the crystal's structure and ground state.", "The crystal's relaxation moved far from the starting structure.", "The crystal's relaxation began in space group C2/m with 5 atoms in the primitive cell, and ended within 0.03 Å of the higher symmetry of space group R-3m."]}, "run_times": {"this_property": ["Our DFT code, r²SCAN+rVV10 single point with band energies (5 atoms, 392 k-points, bands at 72 k-points): 12 s on 4 vCPUs (Intel Xeon).", "Our DFT code, r²SCAN+rVV10 single point with band energies, 9 runs (5 atoms, 392 k-points): from 7 s (bands at 198 k-points) to 25 s (bands at 1,456 k-points) on 16 vCPUs (Intel Xeon), summing to 1.7 min.", "BoltzTraP2, band interpolation and Boltzmann transport, 4 runs (5 atoms, 3 bands): from 4 s (512 irreducible k-points) to 14 s (1,456 irreducible k-points) on 4 vCPUs (AMD EPYC), summing to 29 s.", "BoltzTraP2, band interpolation and Boltzmann transport (5 atoms, 3 bands, 3,614 irreducible k-points): 57 s on 32 vCPUs (AMD EPYC).", "Together these used 60 vCPU-minutes."]}}